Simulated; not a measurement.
{"formula": "Pd2AgSn", "space_group": "Fm-3m", "property": "Bader charges", "method": {"name": "r²SCAN, with Bader's analysis of the density", "program": "our DFT code", "known_error": "In our tests on over 100 crystals, our DFT code's and VASP's mean charges of an element differed by 0.01 e in the median, and by about 0.3 e at most, in perchlorates, where our DFT code's match a calculation with all the electrons."}, "notes": ["A Bader charge is not an oxidation state: in a salt it's usually smaller, and in an alloy it also counts how the atoms share the space.", "Our own script averages the atoms' charges, and gives any maximum of the density on a bond between two like atoms of a non-metal or metalloid to those atoms.", "Electrons between the atoms, as in an electride, count as an atom's unless the density has a maximum there.", "The values leave out spin–orbit coupling."], "structure": {"cell": {"a": 6.442}, "sites": [["Pd", "8c", 0.25, 0.25, 0.25], ["Ag", "4a", 0, 0, 0], ["Sn", "4b", 0.5, 0.5, 0.5]], "relaxed_in": "r²SCAN", "starting_structure": "a calculated one from the Alexandria database"}, "values": {"mean_charges_e": {"Pd": -0.37, "Ag": 0.07, "Sn": 0.67}, "mean_basin_volumes_Å3": {"Pd": 17.1, "Ag": 15.7, "Sn": 16.9}}, "ground_state": {"method": "r²SCAN", "program": "our DFT code", "energy_above_hull_meV_per_atom": 18, "magnetic_order": "none"}, "run_times": {"this_property": ["Our DFT code, r²SCAN single point with Bader charges (4 atoms, 15×15×15 k-mesh): 10 s on 4 vCPUs (AMD EPYC)."]}}